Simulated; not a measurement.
{"formula": "Pd4P", "space_group": "I4_1/a", "property": "relaxed structure and formation energy", "method": {"name": "r²SCAN", "program": "dft", "known_error": "On compounds other than oxides and halides in our tests, it missed measured formation enthalpies by 0.06 eV per atom and volumes by 1.6% on average. Its competing phases and elements may have used any of our builds. Put on one zero, their energies agreed within 0.13 meV per atom in nine of ten, but about one magnetic run in fifty ended in another state."}, "notes": ["A learned potential took the relaxation's first steps, and DFT finished it. No distortion of lower symmetry was looked for, except any that an order of spins or orbitals brings, so the crystal may be unstable against one.", "The hull is built from a list of measured and predicted phases of these elements, in the same method. Most of those were relaxed by a learned potential and then loosely by DFT, which in a few left the potential's cell as it was.", "In our tests the cohesive energies of 22 transition metals missed by 0.4 eV per atom on average, and a compound carries its elements' errors in proportion.", "The states at the Fermi level are averaged over about 0.1 eV.", "The formation energy is relative to fcc Pd (ferromagnetic in r²SCAN, unlike the real metal; the moments lower that metal by about 10 meV per Pd atom) and black P (measured enthalpies usually start from red P or else from white P, which lies higher)."], "values": {"formation_energy_eV_per_atom": -0.412, "energy_above_hull_meV_per_atom": 14, "cohesive_energy_eV_per_atom": 4.37, "band_gap_eV": 0.0, "states_at_fermi_level_per_eV_per_atom": 0.4, "unenhanced_sommerfeld_coefficient_mJ_per_K2_per_mol_of_atoms": 0.94, "density_g_per_cm3": 10.23, "volume_Å3_per_atom": 14.82, "magnetic_order": "none", "dimensions_of_bonding": 3, "is_polar": false, "nearest_neighbours_Å": {"Pd–P": 2.33}, "neighbours": {"Pd": "2 P at 2.33 and 2.45 Å (106° apart) and 10 Pd at 2.78 to 3.09 Å", "P": "8 Pd (4 at 2.33 and 4 at 2.45 Å) [PPd₈ triangular dodecahedron]"}, "lowest_mixture_of_other_formulas": [{"formula": "Pd3P", "space_group": "Pnma", "share_of_atoms": 0.533, "formation_energy_eV_per_atom": -0.509, "structure_is_from": "the Materials Project"}, {"formula": "Pd6P", "space_group": "P2_1/c", "share_of_atoms": 0.467, "formation_energy_eV_per_atom": -0.331, "structure_is_from": "the Materials Project"}], "energy_above_that_mixture_meV_per_atom": 14}, "measured": ["Measured on Pd80P20 (amorphous): density 10.22 g/cm³."], "structure": {"origin_choice": 2, "cell": {"a": 5.145, "c": 11.197}, "sites": [["Pd", "16f", 0.1607, 0.0038, 0.2967], ["P", "4a", 0, 0.25, 0.125]], "relaxed_in": "r²SCAN", "before_relaxation": {"source": "a calculated one from the Alexandria database", "space_group": "I4_1/a", "origin_choice": 2, "cell": {"a": 5.186, "c": 11.283}, "sites": [["Pd", "16f", 0.16, 0.0037, 0.2966], ["P", "4a", 0, 0.25, 0.125]]}}, "notes_on_the_results": {"notes": ["Another structure of this formula, one from the Materials Project in space group Pm, lies 5 meV per atom above the crystal, which counts as a tie, and has nearly the same volume.", "No lower state came from starting with parallel spins."]}, "run_times": {"relaxation_and_ground_state": ["The learned potential PET-MAD, first guess at the structure, which DFT may not use (10 atoms): 13 s on 4 vCPUs (AMD EPYC).", "r²SCAN single point, 5 runs (10 atoms): from 8 s (75 k-points, spin-polarised) to 27 s (600 k-points) on 4 vCPUs (AMD EPYC), summing to 79 s.", "r²SCAN relaxation (10 atoms, 245 k-points, 8 steps): 11 s on 16 vCPUs (AMD EPYC).", "r²SCAN single point with band energies (10 atoms, 288 k-points, bands at 231 k-points): 13 s on 16 vCPUs (AMD EPYC).", "Together these used 13 vCPU-minutes."]}}